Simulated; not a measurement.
{"formula": "BaNbAsO6", "space_group": "P312", "property": "elastic stiffness", "method": {"name": "r²SCAN, from the stresses under strains of about 1% with the atoms relaxed, at 0 K", "program": "dft", "known_error": "In our tests of r²SCAN on semiconductors and insulators without moments, the bulk modulus was typically 6% from the measured one (167 crystals), and the shear modulus 4%, mostly too high (57)."}, "notes": ["The constants are the independent ones, in Voigt's notation, with x along a and y in the plane of a and b.", "The first three moduli are a polycrystal's, as Hill's means of Reuss's and Voigt's bounds, and they give the sound speeds and the Debye temperature. The hydrostatic bulk modulus is a single crystal's, in the limit of zero pressure. The minimum conductivity is Cahill's estimate of what vibrations alone would carry in the same solid fully disordered, at high temperature, and isn't the crystal's.", "An elastically stable crystal can still have unstable vibrations.", "The remaining notes are on the crystal's structure and ground state.", "The gap in r²SCAN is typically 20 to 30% too narrow, by our tests."], "values": {"bulk_modulus_GPa": 104, "shear_modulus_GPa": 41.9, "young_modulus_GPa": 111, "poisson_ratio": 0.32, "elastically_stable": true, "elastic_constants_GPa": {"C11": 223, "C12": 118, "C13": 54.7, "C33": 117, "C44": 35.6, "C15": 19.1}, "density_g_per_cm3": 5.03, "hydrostatic_bulk_modulus_GPa": 95.4, "bulk_modulus_bounds_GPa": [95.4, 113], "shear_modulus_bounds_GPa": [36.6, 47.2], "universal_anisotropy_index": 1.6, "bulk_over_shear_modulus": 2.49, "young_moduli_along_x_y_z_GPa": [131, 131, 99.8], "linear_compressibilities_along_x_y_z_per_TPa": [1.84, 1.84, 6.81], "longitudinal_sound_speed_km_per_s": 5.64, "transverse_sound_speed_km_per_s": 2.88, "mean_sound_speed_km_per_s": 3.23, "debye_temperature_K": 393, "minimum_lattice_thermal_conductivity_W_per_m_K": 1.1}, "structure": {"cell": {"a": 5.168, "c": 5.723}, "sites": [["Ba", "1a", 0, 0, 0], ["Nb", "1d", "1/3", "2/3", 0.5], ["As", "1f", "2/3", "1/3", 0.5], ["O", "6l", 0.4022, 0.021, 0.3136]], "relaxed_in": "r²SCAN", "starting_structure": "a calculated one from the Alexandria database"}, "ground_state": {"method": "r²SCAN", "program": "dft", "energy_above_hull_meV_per_atom": 74, "magnetic_order": "none"}, "notes_on_the_results": {"notes": ["The remaining notes are on the crystal's structure and ground state.", "The crystal lies 74 meV per atom above another structure of this formula, one built by analogy with a form of BaVAsO₆, in space group P2_1/c."]}, "run_times": {"this_property": ["r²SCAN relaxation in a fixed cell for the elastic constants, 4 runs (9 atoms, 150 k-points): from 8 s (5 steps) to 18 s (6 steps) on 16 vCPUs, summing to 44 s.", "r²SCAN relaxation in a fixed cell for the elastic constants (9 atoms, 150 k-points, 1 step): 15 s on 4 vCPUs (Intel Xeon).", "Together these used 13 vCPU-minutes."]}}